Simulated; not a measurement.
{"formula": "HfZr5C6", "space_group": "C2/m", "property": "surface energy and work function", "of": {"face": "(1 0 -1)", "termination": "HfZr5C6, with HfZr5C6 at 2.35 Å beneath it as cut"}, "method": {"name": "r²SCAN on a slab", "program": "dft", "known_error": "In our r²SCAN tests, work functions were 0.2 eV too low on average and up to 0.7 (37 faces of 16 crystals), and five elements' mean surface energies within 21% of measurement; compounds' are untested."}, "notes": ["The surface stress is rough: in our test on one face of a metal, it went from 0.8 to 1.9 N/m with the mesh and the thickness.", "The cut breaks 15.1 Zr–C (2.35 to 2.36 Å) and 3.0 Hf–C (2.34 Å) bonds per nm², for the two new faces together.", "The slab is bare and stoichiometric. A learned potential (PET-OMat) chose its cut and starting positions, from which r²SCAN relaxed it. A reconstruction may have been missed, and no other thickness was tried.", "The values leave out spin–orbit coupling."], "values": {"surface_energy_J_per_m2": 1.74, "work_function_eV": 4.06, "tensile_surface_stress_averaged_over_directions_N_per_m": 2.9, "outer_atoms_move_out_from_slab_middle_A": {"C": -0.02, "Zr": -0.08, "Hf": -0.12}}, "structure": {"cell": {"a": 5.756, "b": 9.968, "c": 5.757, "beta": 109.49}, "sites": [["Hf", "2a", 0, 0, 0], ["Zr", "2d", 0, 0.5, 0.5], ["Zr", "4g", 0, 0.3334, 0], ["Zr", "4h", 0, 0.1668, 0.5], ["C", "4i", 0.2484, 0, 0.7513], ["C", "8j", 0.2486, 0.1657, 0.2487]], "relaxed_in": "r²SCAN", "starting_structure": "a calculated one from the Alexandria database", "slab": {"atoms": 60, "thickness_A": 11.8, "surface_cell": {"a": 6.65, "b": 9.97, "gamma": 90.0}}}, "ground_state": {"method": "r²SCAN", "program": "dft", "energy_above_hull_meV_per_atom": 2, "magnetic_order": "none"}, "run_times": {"this_property": ["The learned potential PET-OMat, first guess at the structure, which DFT may not use (12 atoms): 12 s on 4 vCPUs (Intel Xeon).", "The learned potential PET-OMat, screening and relaxations of candidate slabs, 3 runs (at most 112 atoms): from 18 s (1 face) to 2.6 min (17 faces) on 16 vCPUs (AMD EPYC), summing to 3.5 min.", "r²SCAN relaxation in a fixed cell, 3 runs (cell with vacuum): from 25 s (36 atoms, 49 k-points, 5 steps) to 81 s (60 atoms, 24 k-points, 4 steps) on 16 vCPUs, summing to 2.4 min.", "r²SCAN single point, 6 runs: from 35 s (12 atoms, 1,344 k-points) to 2.9 min (60 atoms, 48 k-points, cell with vacuum) on 16 vCPUs, summing to 8.1 min.", "Together these used 3.8 vCPU-hours.", "These runs were for 3 cuts of its faces together."]}}